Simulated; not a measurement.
{"formula": "NaSrMnH6", "space_group": "F-43m", "property": "electric field gradients and quadrupole couplings", "method": {"name": "r²SCAN", "program": "dft", "known_error": "In our tests on 74 crystals, none a known magnet or with a U, 83 quadrupole couplings lay typically 10% from the measured ones, but small ones can be far off, and in four salts with nearly degenerate d orbitals Fe's Mössbauer splittings were mostly 1.6 to 3 times too large."}, "notes": ["The gradients are for atoms at rest. Vzz is the tensor's principal value of largest size. A coupling is the size of eQVzz/h, for the isotope's tabulated quadrupole moment Q (Stone, IAEA, INDC(NDS)-0833, 2021).", "Our tests had no ²H.", "The remaining notes are on the crystal's structure and ground state.", "r²SCAN can choose the wrong magnetic order, or give one to a crystal that really has none."], "caution": "The crystal's structure or ground state is in some doubt; see the notes after the results.", "structure": {"cell": {"a": 7.4}, "sites": [["Na", "4a", 0, 0, 0], ["Sr", "4b", 0.5, 0.5, 0.5], ["Mn", "4c", 0.25, 0.25, 0.25], ["H", "24g", 0.0277, 0.25, 0.25]], "relaxed_in": "r²SCAN", "starting_structure": "a calculated one, made by putting other elements into a structure from the Materials Project or the Crystallography Open Database and relaxing it with the learned potential PET-OMat"}, "values": {"sites": {"Na": {"Vzz_1e21_V_per_m2": -0.175, "asymmetry": 0.0, "isotope": "23Na", "quadrupole_coupling_size_MHz": 0.439, "highest_NQR_line_MHz": 0.22}, "Sr": {"Vzz_1e21_V_per_m2": -1.3, "asymmetry": 0.0, "isotope": "87Sr", "quadrupole_coupling_size_MHz": 9.61, "highest_NQR_line_MHz": 1.6}, "Mn": {"Vzz_1e21_V_per_m2": 12.7, "asymmetry": 0.0, "isotope": "55Mn", "quadrupole_coupling_size_MHz": 101, "highest_NQR_line_MHz": 30.4}, "H": {"Vzz_1e21_V_per_m2": 0.75, "asymmetry": 0.39, "Vzz_axis": "along ⟨100⟩ (towards a neighbouring Mn)", "isotope": "2H", "quadrupole_coupling_size_MHz": 0.052, "highest_NQR_line_MHz": 0.044}}}, "ground_state": {"method": "r²SCAN", "program": "dft", "energy_above_hull_meV_per_atom": 0, "magnetic_order": "antiferromagnetic"}, "notes_on_the_results": {"notes": ["The gradients are those of the magnetic state, whose order, uneven filling of the orbitals or slight distortion can give a site a gradient or an asymmetry that the structure's symmetry forbids. Where it makes a site's atoms differ, the largest is given. Vzz runs from +0.72 to +0.75 at H. An NQR line leaves out the hyperfine field of that order, which would split it.", "The remaining notes are on the crystal's structure and ground state.", "In its magnetic order, a distortion strains the crystal by up to 2.4% and shifts atoms by up to 0.05 Å, which is averaged out in the structure that is given.", "Without a U, the gap in r²SCAN of a compound with moments on an open d shell can be several times too narrow."]}, "run_times": {"this_property": ["r²SCAN single point with electric field gradients (18 atoms, 245 k-points, spin-polarised): 8 s on 16 vCPUs (AMD EPYC)."]}}